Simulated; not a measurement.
{"formula": "YSc2Ni4Ge4", "space_group": "Immm", "property": "orbital make-up of the electronic states", "method": {"name": "r²SCAN, with Löwdin's projections of the states", "program": "our DFT code", "known_error": "In our tests on 61 crystals, our DFT code and VASP agreed within 0.05 eV on a centre and 1 point on a share nine times in ten, but another choice of orbitals often changes a share by 10 to 60% of itself, and typically moves a centre by 0.1 eV, or by 0.3 for an early metal's d and 0.7 for a metal's p."}, "notes": ["Our DFT code projects the states on free atoms' orbitals, made orthogonal by Löwdin's method, and our own script averages over energy, so counts and shares are approximate.", "A shell's centre is the mean energy of the middle 80% of its filled states, over all its element's atoms, and its marks are the means around their 10% and 90% points. Its count includes its share of the bonds, so a formally empty shell has one too.", "Energies are from the Fermi level, and states are counted down to −12 eV, or −17 for Y 4d, Sc 3d, Ge 4s and Ge 4p. A shell may have gaps between its marks, so its centre is a mean and needn't be a level. Weight in a distant band can pull a mark far out, and the centre too.", "Densities of states are of both spins, and are converged to about 5%, except beside narrow peaks and in dips. Those at the Fermi level are averaged over about 0.1 eV, so beside a steep edge they take in its tail.", "The rest of the states lies in shells that aren't named, such as most elements' outer s, or in no orbital, as between the atoms. Most metals' empty p shells aren't projected on, so their neighbours' counts and shares take in part of that weight.", "The d shells of Y and Sc are wide enough to take in part of the neighbours' states, so their weight in the filled states and at the Fermi level can be too high."], "values": {"filled_shells": {"Y 4d": {"electrons_per_atom": 2.3, "centre_eV": -2.8, "lower_mark_eV": -8.0, "upper_mark_eV": -0.5}, "Sc 3d": {"electrons_per_atom": 1.9, "centre_eV": -2.26, "lower_mark_eV": -6.9, "upper_mark_eV": -0.4}, "Ni 3d": {"electrons_per_atom": 8.9, "centre_eV": -2.04, "lower_mark_eV": -3.5, "upper_mark_eV": -1.0}, "Ge 4s": {"electrons_per_atom": 1.4, "centre_eV": -9.25, "lower_mark_eV": -10.7, "upper_mark_eV": -5.5}, "Ge 4p": {"electrons_per_atom": 3.2, "centre_eV": -3.29, "lower_mark_eV": -5.7, "upper_mark_eV": -0.8}}, "states_at_the_fermi_level_per_eV_per_atom": 0.39, "mean_states_per_eV_per_atom_in_ranges_from_the_fermi_level": {"−1.5 to 0 eV": 0.88, "−0.3 to 0 eV": 0.41, "0 to 0.3 eV": 0.5, "0 to 1.5 eV": 0.36}, "shares_at_the_fermi_level_percent": {"Ni 3d": 40, "Ge 4p": 23, "Sc 3d": 18, "Y 4d": 14, "Ge 4s": 1, "the rest": 4}, "states_at_the_fermi_level_per_eV_per_atom_of_its_element": {"Y 4d": 0.58, "Sc 3d": 0.39, "Ni 3d": 0.43, "Ge 4s": 0.01, "Ge 4p": 0.25}}, "structure": {"cell": {"a": 3.921, "b": 6.685, "c": 12.952}, "sites": [["Y", "2a", 0, 0, 0], ["Sc", "4j", 0.5, 0, 0.3728], ["Ni", "8l", 0, 0.3035, 0.3214], ["Ge", "4h", 0, 0.1872, 0.5], ["Ge", "4i", 0, 0, 0.2228]], "relaxed_in": "r²SCAN", "starting_structure": "a calculated one from the Open Quantum Materials Database"}, "ground_state": {"method": "r²SCAN", "program": "our DFT code", "energy_above_hull_meV_per_atom": 2, "magnetic_order": "none"}, "notes_on_the_results": {"notes": ["Within 1.5 eV of the Fermi level the density of states, per eV and atom and averaged over about 0.1 eV, is highest (2.08) at the lower end of that range. Within 1.5 eV of the Fermi level it is lowest (0.20) at +1.20 eV."]}, "run_times": {"this_property": ["Our DFT code, r²SCAN single point with density of states (11 atoms, 10×10×10 k-mesh, 18×18×18 k-mesh for the density of states): 73 s on 16 vCPUs (AMD EPYC)."]}}